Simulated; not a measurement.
{"formula": "Sr3Al2Bi4", "space_group": "C2/c", "property": "refractive index and optical absorption", "method": {"name": "r²SCAN+rVV10 by independent particles, moved to HSE06's gap, without excitons, local fields, phonons or spin–orbit coupling", "program": "dft", "known_error": "In our test on PbTe, whose gap spin–orbit coupling nearly closes, this method falsely made it a solar cell of 28% efficiency."}, "notes": ["If p, d or f levels of Bi form a band edge, spin–orbit coupling mixes them, which can shrink the spread between polarisations.", "The onsets share the error of HSE06's gap. In our tests on 56 compounds of Tl, Pb or Bi, HSE06 without spin–orbit coupling missed the measured gap by 0.5 eV on average, and was usually too wide.", "The remaining notes are on the crystal's structure and ground state.", "The ground state's two gaps alone don't show whether spin–orbit coupling has inverted the bands.", "Without spin–orbit coupling, the gap in r²SCAN+rVV10 of a compound of Pb, Bi or Po can be far wider than the real one, as it is in PbTe and Bi₂Te₃.", "With spin–orbit coupling a gap in r²SCAN+rVV10 is usually too narrow, unless the bands are inverted, so it needn't be nearer the real one than the gap without."], "caution": "Some of these results are doubtful; see the notes after them.", "values": {"refractive_index_at_long_wavelengths": 3.5, "electronic_permittivity": 12.2, "refractive_index_at_589_nm": 4.54, "refractive_index_at_589_nm_by_polarisation": {"at 19° from c": 4.12, "at 18° from a": 4.58, "along b": 4.9}, "birefringence_at_long_wavelengths": 0.198, "birefringence_at_589_nm": 0.782, "abbe_number": null, "onset_of_direct_absorption_at_1_per_μm_eV": 1.14, "onset_above_band_gap_eV": 0.51, "onset_of_direct_absorption_at_10_per_μm_eV": 1.75, "direct_absorption_at_589_nm_per_μm": 24, "efficiency_of_an_ideal_solar_cell_0.5_μm_thick_by_direct_absorption_percent": 16.0}, "structure": {"cell": {"a": 14.705, "b": 11.455, "c": 7.319, "beta": 91.61}, "sites": [["Sr", "4e", 0, 0.1002, 0.25], ["Sr", "8f", 0.1235, 0.375, 0.9766], ["Al", "8f", 0.2059, 0.1229, 0.5804], ["Bi", "8f", 0.1111, 0.3278, 0.4783], ["Bi", "8f", 0.1542, 0.0889, 0.9329]], "relaxed_in": "r²SCAN+rVV10", "starting_structure": "a calculated one from the Alexandria database"}, "ground_state": {"method": "r²SCAN+rVV10", "program": "dft", "energy_above_hull_meV_per_atom": 13, "magnetic_order": "none"}, "notes_on_the_results": {"notes": ["Spin–orbit coupling takes much of HSE06's gap, so this spectrum, which lacks it, may be far from the real one.", "Every transition is moved up by 0.05 eV, which makes the least direct gap 0.63 eV, as in HSE06. That is also its band gap.", "The transition across r²SCAN+rVV10's least direct gap, at Γ, is allowed: its Kane energy 2|p|²/m is 2.54 eV, as a mean over polarisations.", "Direct absorption that is under 1 per μm, but can still matter in a thick piece, begins at the least direct gap of 0.63 eV.", "Some polarisation reaches 1 per μm at 0.65 eV, and at 1.29 eV all of them do, a spread of 0.64 eV. The first polarisation lies at 23° from c and the last at 15° from a, 83° apart. In between, the strongest absorption falls back to 1.6 per μm, at 0.85 eV.", "Up to 8 eV, the mean ε₂, smoothed by 0.1 eV, has a peak of 17 at 3.3 eV.", "Light of 589 nm lies above the direct gap, so the index there is the real part of a complex one, which we haven't tested and which can change fast with the wavelength. The mean index doesn't rise from 656 nm to 486, where it is 4.35 and 4.12, so it has no Abbe number.", "Sunlight (AM1.5G) offers 61.4 mA/cm² above the band gap of 0.63 eV, of which a film 500 nm thick on a mirror, with no reflection at its front, absorbs 49.8. With only the radiative loss of a perfect absorber with that gap, a film's efficiency would be 16.0%.", "Spin–orbit coupling, which is left out, narrows the least direct gap by 0.46 eV, and may move the onsets by as much. A solar cell's efficiency could be far from this one.", "Spin–orbit coupling may invert these bands, which would make this spectrum's edge false."]}, "run_times": {"this_property": ["HSE06 single point with band energies (18 atoms, 36 k-points, bands at 4 k-points): 39 s on 32 vCPUs (AMD EPYC).", "r²SCAN+rVV10 single point with independent-particle optics (18 atoms, 54 k-points, 232 bands, k·p interpolation between the k-points): 61 s on 16 vCPUs (AMD EPYC).", "r²SCAN+rVV10 single point with independent-particle optics (18 atoms, 54 k-points, 1 k-point for the optics, 60 empty bands): 29 s on 16 vCPUs (AMD EPYC).", "Together these used 45 vCPU-minutes."]}}